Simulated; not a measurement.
{"material": "amorphous Hf₈₂Y₁₀La₈ oxide", "nominal_atomic_percent": {"Hf": 28.18, "La": 2.75, "O": 65.64, "Y": 3.44}, "how_its_cells_were_made": "The learned potential PET-MAD-S 1.6 cooled 6 melts of about 99 atoms (starting temperature 4400 to 4500 K) at 97 to 300 K/ps, with its pressure corrected to DFT's, to 45% of their starting temperature, and then to 300 K in a few ps. VASP, in r²SCAN+rVV10 without spin, then relaxed each glass's atoms and volume at 0 K. Springs kept the hot anions from pairing. So fast a quench leaves more disorder than a real glass has, and the composition may really crystallise or unmix.", "cell": "Number 3 of 6. One cell's values scatter about the glass's.", "atoms_in_the_cell": {"Hf": 28, "La": 3, "O": 65, "Y": 3}, "structure": {"method": "A learned potential's quench, last relaxed in r²SCAN+rVV10 by our DFT code.", "cubic_cell_side_angstrom": 10.67, "positions_angstrom": {"Hf": [[10.25, 10.59, 2.49], [8.96, 6.28, 6.9], [4.93, 0.76, 2.93], [1.41, 2.52, 3.27], [8.47, 9.64, 7.72], [5.01, 9.07, 6.05], [0.33, 0.14, 5.79], [7.37, 9.35, 0.88], [2.61, 10.48, 8.52], [1.31, 5.43, 1.49], [7.85, 10.04, 4.65], [10.13, 1.43, 10.31], [3.49, 5.79, 3.96], [4.25, 6.15, 7.13], [6.41, 6.7, 4.49], [1.13, 4.14, 6.12], [9.19, 2.27, 7.22], [8.74, 5.8, 1.47], [6.39, 3.85, 6.55], [0.38, 4.82, 9.15], [7.55, 2.03, 2.22], [7.76, 3.86, 9.69], [9.02, 4.3, 4.22], [2.55, 0.57, 0.9], [3.4, 3.6, 9.51], [1.39, 7.97, 6.96], [5.44, 4.39, 1.35], [3.69, 1.46, 6.18]], "La": [[5.65, 0.96, 9.44], [3.6, 7.77, 0.14], [10.55, 8.24, 10.31]], "O": [[5.37, 2.34, 5.86], [8.33, 2.33, 0.37], [10.54, 9.35, 7.23], [10.0, 4.33, 7.19], [9.38, 5.25, 10.25], [10.3, 4.54, 2.31], [8.14, 6.44, 3.31], [7.5, 5.26, 8.14], [6.86, 9.88, 6.54], [5.06, 5.19, 5.4], [5.86, 3.25, 10.28], [1.84, 8.66, 8.93], [6.78, 0.81, 3.81], [3.89, 9.98, 1.98], [8.39, 7.62, 0.46], [9.92, 9.77, 4.35], [3.63, 2.03, 0.04], [6.35, 0.47, 1.25], [8.94, 0.48, 6.15], [5.82, 8.14, 0.62], [4.65, 6.81, 9.02], [8.6, 7.91, 5.7], [2.01, 4.27, 8.04], [9.42, 10.39, 0.56], [0.06, 3.28, 4.59], [1.45, 3.86, 10.6], [2.55, 6.9, 2.44], [3.76, 10.16, 10.12], [7.61, 5.34, 5.52], [4.13, 7.63, 4.52], [8.4, 9.39, 2.66], [4.18, 10.59, 4.72], [1.16, 0.55, 3.95], [7.21, 9.64, 9.45], [2.34, 4.36, 2.98], [4.76, 4.31, 7.93], [8.16, 3.02, 5.6], [2.17, 10.45, 6.52], [2.47, 5.72, 5.82], [9.21, 0.64, 8.67], [0.26, 6.55, 7.81], [10.5, 6.96, 1.78], [7.77, 4.02, 2.56], [3.8, 4.99, 0.43], [3.11, 1.65, 2.61], [1.27, 0.6, 9.82], [4.54, 10.48, 7.48], [1.34, 6.39, 10.34], [2.49, 2.8, 5.23], [0.69, 1.57, 1.5], [9.79, 3.05, 9.15], [10.26, 5.74, 5.14], [3.41, 8.04, 6.97], [1.2, 8.26, 4.99], [9.25, 1.55, 3.08], [6.96, 5.37, 0.37], [0.45, 1.93, 6.77], [1.24, 9.56, 1.67], [5.3, 5.73, 2.93], [6.34, 8.72, 4.32], [3.36, 1.88, 8.16], [5.9, 7.26, 6.59], [7.25, 2.62, 8.09], [8.65, 7.72, 8.37], [5.53, 2.69, 2.43]], "Y": [[6.78, 7.12, 9.47], [2.64, 9.04, 3.54], [9.99, 7.59, 3.95]]}}, "density": {"method": "The volume that VASP's r²SCAN+rVV10 gave after the learned potential's quench.", "known_error": "It was 4% from the measured density (root mean square) in 45 oxide glasses and dense films.", "g_per_cm3": 9.19}, "thermal_conductivity": {"method": "Calculated by the harmonic theory of Allen and Feldman, in r²SCAN+rVV10 without spin, by our plane-wave PAW DFT code. That relaxed the cell's atoms again at its volume, to 0.003 eV/Å, and found its force constants by perturbation theory, at 500 eV and Γ. They were interpolated to 4×4×4 wavevectors, with the long-ranged forces of the Born charges. A mode's diffusivity sums its couplings to the others by the heat flux, and we gave that sum's delta function a Gaussian's standard deviation of 1.1 meV, which is four spacings of the lower half of the modes. The modes have Bose–Einstein statistics, and the structure is frozen at every temperature. Anharmonicity, the long free paths of sound waves, any electrons' heat and a film's interfaces are left out.", "known_error": "It usually reads low, and it failed its check on films. For about 55 bulk oxide glasses at room temperature, it gave a median 0.8 of the measured value, and 0.65 to 1.1 for eight in ten. About a quarter of those were measured as diffusivities, which we multiplied by our own heat capacities. For 19 oxide and nitride films the median was 0.8 too, but that range was 0.5 to 1.6, and it predicted the changes between one laboratory's films no better than assuming none. In–Zn and In–Ga–Zn oxides read 0.45 to 0.75, and no oxide of Hf or Zr could be checked. Other temperatures are nearly unchecked, and the cold values can be much lower still, as Si₃N₄'s was at 100 K.", "at_300_k_w_per_m_k": 0.901, "along_x_y_and_z_at_300_k_w_per_m_k": [0.927, 0.848, 0.927], "by_temperature_w_per_m_k": {"100 K": 0.443, "150 K": 0.613, "200 K": 0.742, "250 K": 0.835, "300 K": 0.901, "400 K": 0.983, "500 K": 1.03, "600 K": 1.05}}, "dielectric_response": {"method": "Perturbation theory in r²SCAN+rVV10 by our DFT code, on a shifted 2×2×2 mesh, with the ions' part from the harmonic modes at Γ. One soft mode can dominate that part in a cell.", "known_error": "These weren't themselves checked against measurements. In 356 oxide cells both constants were a median 2% above those of a method in VASP, whose static constant erred by about 25% against measured oxides. That one was 1.6 to 1.8 times too high for five of nine films with much La or Zr, and only 0.4 to 0.6 of the four highest measured constants, those of Nb₂O₅, SrTa₂O₆, LaLuO₃ and a bismuth borate.", "electronic_dielectric_constant": 4.5, "static_dielectric_constant": 25.1, "mean_born_charges_e": {"Hf": 5.01, "La": 4.35, "O": -2.54, "Y": 3.89}}, "notes_on_the_results": {"remarks": ["1 of the 6 melts showed Bragg peaks at first, and ended amorphous only when cooled again, faster."]}, "run_times": ["r²SCAN+rVV10 relaxation, perturbation theory with a field and Allen–Feldman sums in our DFT code (99 atoms): 971 s on 16 vCPUs (AMD EPYC)."]}